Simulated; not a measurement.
{"formula": "AgBi2SbO6", "space_group": "R3", "property": "large polarons", "method": {"name": "r²SCAN, by Fröhlich's model and Feynman's solution of it, from the band masses, the Born charges and the vibrations at Γ", "program": "dft", "known_error": "In our tests on six simple semiconductors and halides, the electrons' coupling lay within 20% of the value that follows from measurements in five (listed by Devreese, arXiv:cond-mat/0004497) and was half of it in CuCl (whose measured phonon we took from memory), and holes, edges of d or f bands and compounds of Pb, Bi or Po weren't tested."}, "notes": ["Spin–orbit coupling is left out. Where an edge is made of the levels of Bi or Sb, other than s levels, it can change that carrier's mass severalfold, and the other values change with the mass.", "Masses are in electron masses, at the polar phonons' energy from each band edge, and α is the Fröhlich coupling. The model leaves out short-range forces, which can trap a carrier whatever its α.", "Here k is in the reciprocal vectors of the cell that is given.", "The remaining notes are on the crystal's structure and ground state.", "r²SCAN puts Cu's and Ag's filled d levels too high, so such a compound's gap is typically 0.8 to 1.5 eV too narrow, and can close.", "With spin–orbit coupling a gap in r²SCAN is usually too narrow, so it needn't be nearer the real one than the gap without."], "caution": "Some of these results are doubtful; see the notes after them.", "values": {"electron_frohlich_coupling": 3.17, "electron_polaron_binding_meV": 168, "electron_polaron_mass_m_e": 3.4, "hole_frohlich_coupling": 5.33, "hole_polaron_binding_meV": 293, "hole_polaron_mass_m_e": null, "mean_longitudinal_polar_phonon_meV": 51}, "structure": {"cell": {"a": 5.919, "c": 14.529}, "sites": [["Ag", "3a", 0, 0, 0], ["Bi", "3a", 0, 0, 0.2413], ["Bi", "3a", 0, 0, 0.7535], ["Sb", "3a", 0, 0, 0.4536], ["O", "9b", -0.003, 0.7442, 0.3583], ["O", "9b", 0.0143, 0.4111, 0.1855]], "relaxed_in": "r²SCAN", "starting_structure": "a calculated one from the Alexandria database"}, "ground_state": {"method": "r²SCAN", "program": "dft", "energy_above_hull_meV_per_atom": 71, "magnetic_order": "none"}, "notes_on_the_results": {"notes": ["ε∞ is 5.51 and ε₀ is 31.0, and 1/ε∞ − 1/ε₀, as a mean over directions, is 0.149. The longitudinal polar modes that screen most lie between 25 and 76 meV. One mean stands for them only roughly.", "Electrons, at a point near k = (0.14, 0.43, 1): the conductivity mass is 1.7, and α uses ⟨√m⟩² = 1.6. Summed over the polar modes, α is 3.17, and with a mean phonon of 51 meV the length √(ħ/2mω) is 6.8 Å. The polaron is bound by 168 meV, and its mass is 3.4.", "Holes, at a point near k = (0.25, 0.05, 0.53): the conductivity mass is 4.2, and α uses ⟨√m⟩² = 4.5. Summed over the polar modes, α is 5.33, and with a mean phonon of 51 meV the length √(ħ/2mω) is 4.1 Å. The polaron is bound by 293 meV, and its mass is 33. With the band's anisotropy, the coupling adds to the polaron's mass, to first order, as α = 7.42 would in a round band. By direction and band, the masses run from about 1.5 to 18 or more, so one mass stands for them only roughly. The polaron's mass counts as no value, since at so strong a coupling it rises steeply with any error in α, and the carrier may trap itself.", "Each band within 0.12 eV of an edge is calculated out to 0.4 Å⁻¹ from it, and interpolated smoothly between the calculated directions. The conductivity mass is from the carriers' mean squared speed in those bands, by Boltzmann's weights. Their kT is set to two fifths of the phonons' energy, so that a parabolic band's current would be carried at that energy.", "For the coupling and the range of masses, a band is taken as a parabola in each direction, which understates α and the polaron's mass where it flattens further out. Where it doesn't reach the phonons' energy, the parabola is fitted where it comes nearest to that, and is rough. In the coupling, a split-off band counts by its Boltzmann factor at 300 K, or is left out if it's over 0.04 eV away and flat in some direction. A polaron's mass is the conductivity mass times the factor that Feynman's whole solution gives for the ellipsoid that best fits its band.", "In this method a strain lowers the structure's energy, so it is mechanically unstable, and these values are for it undistorted."]}, "run_times": {"this_property": ["r²SCAN DFPT Γ-point phonons, permittivity and Born charges with their ground state (10 atoms, 4×4×4 k-mesh, further k-points of its own for the field's response): 30 s on 16 vCPUs (Intel Xeon).", "r²SCAN single point with band energies, 2 runs (10 atoms, 4×4×4 k-mesh, bands at 393 k-points): 17 to 19 s each on 16 vCPUs (Intel Xeon).", "r²SCAN single point with band energies, 2 runs (10 atoms, 4×4×4 k-mesh, bands at 1 k-point): 7 to 8 s each on 4 vCPUs (Intel Xeon).", "Together these used 19 vCPU-minutes."]}}